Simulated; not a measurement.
{"step": "COH* → CO* + H*", "face": "HfSi(210)", "about": "Part of a network of reactions for the thermal atomic layer deposition of HfSi on itself. The slab was cut from the crystal at rev-vdW-DF2's lattice (a = 6.878, b = 3.778, c = 5.234 Å), and is 6.0 Å thick, with its lowest 42% of atoms held and Si outermost. In rev-vdW-DF2 it had the lowest surface energy of 39 endings of 9 low-index faces that aren't polar, each in its smallest cell, at chemical potentials midway between those of the film's equilibria with its two neighbouring solids. In rev-vdW-DF2's tests of this slab with Cl, CO and an adatom, a finer k-mesh than the energies' moved an energy of adsorption by up to 0.004 eV (0.2%), a wider cell (where the site was the same) by 0.009 eV (0.5%), and more held layers by 0.07 eV (4.1%), where the percentages are of those energies' mean size.", "method": "Plane-wave PAW DFT in our DFT code. rev-vdW-DF2 made the structures and vibrations, from starts that learned potentials proposed, and r²SCAN+rVV10, optB88-vdW and RPBE are single points on those structures. optB88-vdW is close kin to rev-vdW-DF2, so their agreement shows little, and RPBE has no dispersion, so it binds large fragments too weakly. A star marks what is adsorbed. Each fragment is alone in its cell on a clean face, where a film that grows is crowded and rough. Energies are electronic, with no zero-point energy unless they say so. The slab is Hf24Si24, with its lowest 20 atoms held, in a cell of 1.07 nm² by 20 Å, with a dipole correction. Its k-mesh is 2×2 shifted for structures and 3×3 for energies, which are extrapolated from a Gaussian smearing of 0.2 eV. Each energy had a search for lower electronic states. rev-vdW-DF2's also tested for a magnet, and the other methods have spin only where it found one. Wavenumbers are with the slab held still, so by the reduced mass the stretch of a bond to one of its atoms is too low, by up to about half where that atom is much the lighter. Reactants and products are each at their lowest found, and apart, from runs that aren't among those timed here. Atoms count as bonded within 1.22 times the sum of their covalent radii plus 0.1 Å, and hollows of different stacking aren't told apart.", "search": "The learned potential PET-MAD began 18 scans and 40 guesses with the bonds half made, and refined the lowest, which it also tried at 24 other places. Another learned potential climbed from 32 copies of the lowest tops. DFT tried 4 of the lowest paths, and a lower one may exist. Moves between sites and conformers are taken to be faster than the step. One calculator jumped between all these structures, which is the likely cause of any warning on its trajectory's energy.", "known_errors": ["Against 15 barriers of small molecules on Ru, Rh, Ir and NiAl, derived from measurements (three are those of functionals that match molecular beams, one of them RPBE), the mean absolute error was 0.41 eV (46% of the mean size) in rev-vdW-DF2, 0.50 (55%) in r²SCAN+rVV10, 0.35 (39%) in optB88-vdW and 0.16 (18%) in RPBE. On average rev-vdW-DF2 put the 7 from the gas 0.56 eV (77%) too low, the 5 splittings on the surface 0.29 eV (31%) too low and the 3 recombinations 0.28 eV (22%) too high. In rev-vdW-DF2, 29 differences between them of over 0.2 eV (0.87 on average) were 58% off, and 86% had the right sign. So rev-vdW-DF2 missed our pass mark (0.2 eV and 25%, with differences under 50% off and 85% right in sign). RPBE met it. Trends between faces are barely tested. No measured case had a halogen, a precursor or a large ligand, or was on Mo or a silicide.", "A random 162 steps were searched again on PET-MAD alone, about three times as hard and from another seed. In rev-vdW-DF2 its top was over 0.1 eV lower (about 14% of a typical barrier) in 24, and that much higher in 11. Only 10 of the lower ones were converged saddles that lead to the products, and those were at most 0.5 eV lower.", "As a test of the program alone, VASP made r²SCAN+rVV10 single points on the same structures for 1099 steps of smaller fragments without spin. Its barriers differed from our DFT code's by a mean 0.004 eV (0.6% of their mean size), and by at most 0.03."], "outcome": "The top is a saddle that was converged on DFT's forces, with a negative curvature along its mode. DFT relaxations from its two sides gave the structures before and after it. Those could stop at 0.05 eV/Å, so either may be a shelf and no true minimum.", "top_above_the_reactants_eV": {"rev-vdW-DF2": 0.59, "r²SCAN+rVV10": 0.68, "optB88-vdW": 0.64, "RPBE": 0.62, "range": "0.09 eV, 14% of their mean size (0.09 eV without RPBE)"}, "reaction_energy_eV": {"rev-vdW-DF2": -0.74, "r²SCAN+rVV10": -0.73, "optB88-vdW": -0.76, "RPBE": -0.73, "range": "0.03 eV, 4% of their mean size (0.03 eV without RPBE)", "signs": "agree"}, "rates": {"about": "By transition-state theory, at kT/h over the highest in free energy of the top and the two sides, with no tunnelling, diffusion or count of equivalent paths. Where two fragments meet, a constant is per site, and is to be multiplied by both coverages. The adsorbate's atoms vibrate harmonically on a rigid slab, with imaginary modes and those under 50 cm⁻¹ raised to that, which understates the entropy of what is loosely bound.", "°C": [200, 300, 400], "forward": {"rev-vdW-DF2_zero_point_change_to_the_top_eV": -0.19, "rev-vdW-DF2_prefactor_over_the_top_at_300_°C_per_s": "8.7e+12", "log10_rate_constant_per_s": {"rev-vdW-DF2": [8.6, 9.4, 10.0], "r²SCAN+rVV10": [7.6, 8.6, 9.3], "optB88-vdW": [8.1, 9.0, 9.7], "RPBE": [8.3, 9.1, 9.8], "range": [1.0, 0.8, 0.7], "range_without_RPBE": [1.0, 0.8, 0.7]}}, "backward": {"rev-vdW-DF2_zero_point_change_to_the_top_eV": -0.06, "rev-vdW-DF2_prefactor_over_the_top_at_300_°C_per_s": "4.9e+12", "log10_rate_constant_per_s": {"rev-vdW-DF2": [-0.9, 1.5, 3.2], "r²SCAN+rVV10": [-1.8, 0.8, 2.6], "optB88-vdW": [-1.6, 0.9, 2.7], "RPBE": [-1.1, 1.3, 3.0], "range": [0.9, 0.7, 0.6], "range_without_RPBE": [0.9, 0.7, 0.6]}}}, "in_rev-vdW-DF2": {"apart": {"COH*": "C to 2 Hf and 1 Si; O to 1 Hf", "CO*": "C to 2 Hf; O to 1 Hf", "H*": "H to 2 Hf"}, "along_the_path": {"before": {"eV_against_the_top_on_the_structures_mesh": -0.59, "parting_O2–H3_Å": 0.98, "bonded": "C to 2 Hf and 1 Si; O to 1 Hf"}, "top": {"eV_against_the_top_on_the_structures_mesh": 0.0, "parting_O2–H3_Å": 1.29, "bonded": "C to 2 Hf and 1 Si; O to 1 Hf; H to 1 Hf"}, "after": {"eV_against_the_top_on_the_structures_mesh": -1.17, "parting_O2–H3_Å": 2.31, "bonded": "C to 2 Hf; O to 1 Hf; H to 2 Hf"}}, "at_the_top": {"bonds_to_the_slab_Å": {"C1–Si(s)": [2.03], "C1–Hf(s)": [2.13, 2.35], "O2–Hf(s)": [2.32], "H3–Hf(s)": [2.13]}, "own_bonds_Å": {"C1–O2": 1.33}, "bader_charge_e": -1.5, "bader_charges_e": {"C1": -0.52, "O2": -1.05, "H3": 0.07}, "work_function_eV": {"clean": 4.4, "with_it": 4.63}, "d_band_centre_of_the_bonded_atoms_when_clean_eV": 1.43, "largest_move_of_a_slab_atom_Å": 0.12, "wavenumbers_cm-1": "1367i 196 279 303 432 456 772 1157 1272", "structure_Å": "C1 0.00 0.00 0.85; O2 -0.19 1.18 1.44; H3 -1.22 1.77 0.93; Hf(s) -0.03 1.64 -0.83; Hf(s) -0.66 -1.62 -0.36; Si(s) 1.81 -0.53 0.08"}}, "run_times": ["a search for a fragment's poses with the learned potential PET-MAD (51 atoms): 86 s on 16 vCPUs (Intel Xeon).", "a search for a step's saddles with the learned potential PET-MAD (51 atoms): 261 s on 16 vCPUs (Intel Xeon).", "rev-vdW-DF2 search for a saddle and its ends in our DFT code, with the learned potential PET-MAD choosing the steps, 2 runs (51 atoms): 333 to 824 s each on 16 vCPUs (AMD EPYC).", "rev-vdW-DF2 relaxation of a slab in our DFT code (48 atoms): 69 s on 16 vCPUs (Intel Xeon).", "rev-vdW-DF2 single point on a slab in our DFT code, with a search for lower electronic states, 3 runs (48 to 51 atoms): 19 to 1,305 s each on 16 vCPUs (AMD EPYC, Intel Xeon).", "r²SCAN+rVV10 single point on a slab in our DFT code, with a search for lower electronic states, 2 runs (48 to 51 atoms): 169 to 219 s each on 16 vCPUs (Intel Xeon).", "optB88-vdW single point on a slab in our DFT code, with a search for lower electronic states, 2 runs (48 to 51 atoms): 36 to 38 s each on 16 vCPUs (AMD EPYC, Intel Xeon).", "RPBE single point on a slab in our DFT code, with a search for lower electronic states, 2 runs (48 to 51 atoms): 24 to 28 s each on 16 vCPUs (AMD EPYC).", "searches for saddles and their ends with a learned potential, and not DFT (51 atoms): 19 s on one shared H100.", "rev-vdW-DF2 force constants of an adsorbate by finite differences in our DFT code (51 atoms): 491 s on 16 vCPUs (Intel Xeon)."]}